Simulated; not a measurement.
{"formula": "Y4RhAg3", "space_group": "P4/mmm", "property": "Bader charges", "method": {"name": "r²SCAN, with Bader's analysis of the density", "program": "our DFT code", "known_error": "In our tests on over 100 crystals, our DFT code's and VASP's mean charges of an element differed by 0.01 e in the median, and by about 0.3 e at most, in perchlorates, where our DFT code's match a calculation with all the electrons."}, "notes": ["Sites are numbered by element in the order of the structure's list, and are given only where an element's atoms differ by 0.05 e or more.", "A Bader charge is not an oxidation state: in a salt it's usually smaller, and in an alloy it also counts how the atoms share the space.", "Our own script averages the atoms' charges, and gives any maximum of the density on a bond between two like atoms of a non-metal or metalloid to those atoms.", "Electrons between the atoms, as in an electride, count as an atom's unless the density has a maximum there."], "values": {"mean_charges_e": {"Y": 1.6, "Rh": -1.87, "Ag": -1.51}, "charges_of_unlike_sites_e": {"Ag1": -1.58, "Ag2": -1.47}, "mean_basin_volumes_Å3": {"Y": 16.5, "Rh": 28.2, "Ag": 29.4}}, "structure": {"cell": {"a": 3.545, "c": 14.504}, "sites": [["Y", "2g", 0, 0, 0.1133], ["Y", "2g", 0, 0, 0.3717], ["Rh", "1c", 0.5, 0.5, 0], ["Ag", "1d", 0.5, 0.5, 0.5], ["Ag", "2h", 0.5, 0.5, 0.2442]], "relaxed_in": "r²SCAN", "starting_structure": "a calculated one from the Alexandria database"}, "ground_state": {"method": "r²SCAN", "program": "our DFT code", "energy_above_hull_meV_per_atom": 9, "magnetic_order": "none"}, "run_times": {"this_property": ["Our DFT code, r²SCAN single point with Bader charges (8 atoms, 484 k-points): 20 s on 4 vCPUs (AMD EPYC)."]}}